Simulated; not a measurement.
{"formula": "TlCoVCl6", "space_group": "C2", "property": "electric field gradients and quadrupole couplings", "method": {"name": "r²SCAN+U+rVV10 (U = 2.3 eV on Co and 1 eV on V)", "program": "dft", "known_error": "In our tests on 74 crystals, none a known magnet or with a U, 83 quadrupole couplings lay typically 10% from the measured ones, but small ones can be far off, and in four salts with nearly degenerate d orbitals Fe's Mössbauer splittings were mostly 1.6 to 3 times too large."}, "notes": ["The gradients are for atoms at rest. Vzz is the tensor's principal value of largest size. A coupling is the size of eQVzz/h, for the isotope's tabulated quadrupole moment Q (Stone, IAEA, INDC(NDS)-0833, 2021). A site's number counts its element's sites in the structure's order.", "Spin–orbit coupling is left out, which can move the gradients at and beside Tl. In our tests it moved some heavy elements' by next to nothing, and Bi's in Bi₂Se₃ by over half.", "We haven't compared a gradient at Tl with measurement, so the known error doesn't cover it.", "The gradients are those of the magnetic state, whose order, uneven filling of the orbitals or slight distortion can give a site a gradient or an asymmetry that the structure's symmetry forbids. Where it makes a site's atoms differ, the largest is given. An NQR line leaves out the hyperfine field of that order, which would split it.", "The remaining notes are on the crystal's structure and ground state.", "In our tests on five chlorides and bromides, the gap in r²SCAN with a U was up to 1.5 eV too narrow.", "r²SCAN+U+rVV10 can choose the wrong magnetic order, or give one to a crystal that really has none.", "With a U, an order of the d orbitals can distort a crystal far more than it really does."], "caution": "Some of these results are doubtful; see the notes after them.", "structure": {"cell": {"a": 6.291, "b": 10.858, "c": 6.94, "beta": 90.89}, "sites": [["Tl", "2a", 0, 0, 0], ["Co", "2b", 0, 0.669, 0.5], ["V", "2b", 0, 0.3331, 0.5], ["Cl", "4c", 0.1199, 0.4988, 0.703], ["Cl", "4c", 0.1823, 0.1903, 0.7008], ["Cl", "4c", 0.1894, 0.8184, 0.6975]], "relaxed_in": "r²SCAN+U+rVV10 (U = 2.3 eV on Co and 1 eV on V)", "starting_structure": "a calculated one from the Alexandria database"}, "values": {"sites": {"Tl": {"Vzz_1e21_V_per_m2": -6.31, "asymmetry": 0.16}, "Co": {"Vzz_1e21_V_per_m2": 8.0, "asymmetry": 0.37, "isotope": "59Co", "quadrupole_coupling_size_MHz": 81.3, "highest_NQR_line_MHz": 17.2}, "V": {"Vzz_1e21_V_per_m2": -6.44, "asymmetry": 0.96, "isotope": "51V", "quadrupole_coupling_size_MHz": 8.1, "highest_NQR_line_MHz": 1.56}, "Cl1": {"Vzz_1e21_V_per_m2": -9.5, "asymmetry": 0.47, "Vzz_axis": "at 87° to its shortest bond (to V)", "isotope": "35Cl", "quadrupole_coupling_size_MHz": 18.8, "highest_NQR_line_MHz": 9.72}, "Cl2": {"Vzz_1e21_V_per_m2": -7.42, "asymmetry": 0.7, "Vzz_axis": "at 87° to its shortest bond (to V)", "isotope": "35Cl", "quadrupole_coupling_size_MHz": 14.7, "highest_NQR_line_MHz": 7.9}, "Cl3": {"Vzz_1e21_V_per_m2": -8.66, "asymmetry": 0.48, "Vzz_axis": "at 88° to its shortest bond (to V)", "isotope": "35Cl", "quadrupole_coupling_size_MHz": 17.1, "highest_NQR_line_MHz": 8.87}}}, "ground_state": {"method": "r²SCAN+U+rVV10", "program": "dft", "energy_above_hull_meV_per_atom": 35, "magnetic_order": "antiferromagnetic", "kind_of_order_is_decided_in_this_method": false}, "notes_on_the_results": {"notes": ["By Löwdin's projections, Cl1's p orbital along the axis of Vzz holds 1.94 electrons, and the two across it 1.78 each on average; Cl2's p orbital along the axis of Vzz holds 1.92 electrons, and the two across it 1.79 each on average; Cl3's p orbital along the axis of Vzz holds 1.94 electrons, and the two across it 1.79 each on average. These counts move charge from anions to cations, so they compare only between sites with like neighbours, and to about 0.03 electron. In our tests an imbalance of under 0.2 electron followed the gradient poorly.", "Where the asymmetry is near 1, Vzz's sign and axis say little.", "The remaining notes are on the crystal's structure and ground state.", "The crystal's relaxation began in space group P312 with 9 atoms in the primitive cell, and didn't keep that symmetry.", "The magnetic order is undecided, since the lowest states are too close to rank with confidence.", "The gap depends on the order: in r²SCAN+U+rVV10 and on the same k-points, another state, with a net moment of 1.0 μB per formula unit, has a gap that is 0.18 eV narrower.", "The electrons with a U may settle in several states, and this is the lowest that a search found in this cell."]}, "run_times": {"this_property": ["r²SCAN+U+rVV10 single point with electric field gradients (18 atoms, 96 k-points, spin-polarised): 56 s on 16 vCPUs (Intel Xeon).", "r²SCAN+U+rVV10 single point (18 atoms, 96 k-points, spin-polarised): 72 s on 16 vCPUs (Intel Xeon).", "Together these used 34 vCPU-minutes."]}}